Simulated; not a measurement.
{"formula": "C11H15Cl2NO6", "space_group": "P-1", "property": "electric field gradients and quadrupole couplings", "method": {"name": "r²SCAN+rVV10", "program": "dft", "known_error": "In our tests on 74 crystals, 83 quadrupole couplings of various elements lay typically 10% from the measured ones, and within 25% four times in five, though small ones can be far off."}, "notes": ["The gradients are for atoms at rest. Vzz is the tensor's principal value of largest size. A coupling is the size of eQVzz/h, for the isotope's tabulated quadrupole moment Q (Stone, IAEA, INDC(NDS)-0833, 2021). A site's number counts its element's sites in the structure's order.", "Our tests had no ²H, and no ¹⁴N in a molecule. Where water or a CH₃, NH₃ or NH₄ group turns, a measured coupling is an average, and can be far smaller."], "caution": "Some of these results are doubtful; see the notes after them.", "structure": {"cell": {"a": 8.997, "b": 9.291, "c": 9.863, "alpha": 109.26, "beta": 106.96, "gamma": 110.44}, "sites": [["C", "2i", 0.0129, 0.1466, 0.2339], ["C", "2i", 0.205, 0.7593, 0.2309], ["C", "2i", 0.2617, 0.672, 0.302], ["C", "2i", 0.296, 0.5809, 0.7245], ["C", "2i", 0.2991, 0.6893, 0.8794], ["C", "2i", 0.3291, 0.9116, 0.2381], ["C", "2i", 0.3907, 0.3297, 0.1094], ["C", "2i", 0.4055, 0.2284, 0.9636], ["C", "2i", 0.4204, 0.1267, 0.609], ["C", "2i", 0.4567, 0.7275, 0.3859], ["C", "2i", 0.4694, 0.0263, 0.6741], ["H", "2i", 0.0149, 0.0232, 0.1947], ["H", "2i", 0.0532, 0.8447, 0.8727], ["H", "2i", 0.0596, 0.848, 0.6943], ["H", "2i", 0.1666, 0.6329, 0.8712], ["H", "2i", 0.2013, 0.4653, 0.3326], ["H", "2i", 0.2126, 0.5855, 0.6225], ["H", "2i", 0.2685, 0.2783, 0.4063], ["H", "2i", 0.2501, 0.4452, 0.6995], ["H", "2i", 0.2576, 0.2643, 0.098], ["H", "2i", 0.3425, 0.8242, 0.9002], ["H", "2i", 0.3202, 0.2256, 0.8572], ["H", "2i", 0.3624, 0.0925, 0.9397], ["H", "2i", 0.4255, 0.4623, 0.1289], ["H", "2i", 0.4864, 0.5787, 0.6447], ["H", "2i", 0.4768, 0.2206, 0.2477], ["O", "2i", 0.1479, 0.5347, 0.2975], ["O", "2i", 0.1915, 0.2911, 0.3233], ["O", "2i", 0.2866, 0.9964, 0.1774], ["O", "2i", 0.3653, 0.8929, 0.668], ["O", "2i", 0.4164, 0.6911, 0.0139], ["O", "2i", 0.4948, 0.6365, 0.4456], ["N", "2i", 0.4817, 0.6557, 0.7439], ["Cl", "2i", 0.0204, 0.3153, 0.8723], ["Cl", "2i", 0.1974, 0.0695, 0.524]], "relaxed_in": "r²SCAN+rVV10", "starting_structure": "a measured one from the Crystallography Open Database"}, "values": {"sites": {"C1": {"Vzz_1e21_V_per_m2": 4.52, "asymmetry": 0.06}, "C2": {"Vzz_1e21_V_per_m2": 3.8, "asymmetry": 0.15}, "C3": {"Vzz_1e21_V_per_m2": -3.24, "asymmetry": 0.59}, "C4": {"Vzz_1e21_V_per_m2": 3.72, "asymmetry": 0.17}, "C5": {"Vzz_1e21_V_per_m2": 3.88, "asymmetry": 0.44}, "C6": {"Vzz_1e21_V_per_m2": 4.15, "asymmetry": 0.19}, "C7": {"Vzz_1e21_V_per_m2": 3.68, "asymmetry": 0.2}, "C8": {"Vzz_1e21_V_per_m2": 3.67, "asymmetry": 0.31}, "C9": {"Vzz_1e21_V_per_m2": 4.11, "asymmetry": 0.05}, "C10": {"Vzz_1e21_V_per_m2": 2.9, "asymmetry": 0.64}, "C11": {"Vzz_1e21_V_per_m2": 3.64, "asymmetry": 0.26}, "H1": {"Vzz_1e21_V_per_m2": 2.69, "asymmetry": 0.09, "isotope": "2H", "quadrupole_coupling_size_MHz": 0.186, "highest_NQR_line_MHz": 0.144}, "H2": {"Vzz_1e21_V_per_m2": 2.69, "asymmetry": 0.1, "isotope": "2H", "quadrupole_coupling_size_MHz": 0.186, "highest_NQR_line_MHz": 0.144}, "H3": {"Vzz_1e21_V_per_m2": 2.63, "asymmetry": 0.09, "isotope": "2H", "quadrupole_coupling_size_MHz": 0.182, "highest_NQR_line_MHz": 0.14}, "H4": {"Vzz_1e21_V_per_m2": 2.67, "asymmetry": 0.07, "isotope": "2H", "quadrupole_coupling_size_MHz": 0.184, "highest_NQR_line_MHz": 0.141}, "H5": {"Vzz_1e21_V_per_m2": 2.23, "asymmetry": 0.12, "isotope": "2H", "quadrupole_coupling_size_MHz": 0.154, "highest_NQR_line_MHz": 0.12}, "H6": {"Vzz_1e21_V_per_m2": 2.72, "asymmetry": 0.07, "isotope": "2H", "quadrupole_coupling_size_MHz": 0.188, "highest_NQR_line_MHz": 0.144}, "H7": {"Vzz_1e21_V_per_m2": 3.56, "asymmetry": 0.13, "isotope": "2H", "quadrupole_coupling_size_MHz": 0.246, "highest_NQR_line_MHz": 0.193}, "H8": {"Vzz_1e21_V_per_m2": 2.66, "asymmetry": 0.07, "isotope": "2H", "quadrupole_coupling_size_MHz": 0.184, "highest_NQR_line_MHz": 0.141}, "H9": {"Vzz_1e21_V_per_m2": 2.7, "asymmetry": 0.05, "isotope": "2H", "quadrupole_coupling_size_MHz": 0.186, "highest_NQR_line_MHz": 0.142}, "H10": {"Vzz_1e21_V_per_m2": 2.6, "asymmetry": 0.07, "isotope": "2H", "quadrupole_coupling_size_MHz": 0.179, "highest_NQR_line_MHz": 0.138}, "H11": {"Vzz_1e21_V_per_m2": 2.69, "asymmetry": 0.07, "isotope": "2H", "quadrupole_coupling_size_MHz": 0.186, "highest_NQR_line_MHz": 0.143}, "H12": {"Vzz_1e21_V_per_m2": 2.59, "asymmetry": 0.07, "isotope": "2H", "quadrupole_coupling_size_MHz": 0.179, "highest_NQR_line_MHz": 0.137}, "H13": {"Vzz_1e21_V_per_m2": 2.65, "asymmetry": 0.06, "isotope": "2H", "quadrupole_coupling_size_MHz": 0.183, "highest_NQR_line_MHz": 0.14}, "H14": {"Vzz_1e21_V_per_m2": 2.95, "asymmetry": 0.06, "isotope": "2H", "quadrupole_coupling_size_MHz": 0.204, "highest_NQR_line_MHz": 0.156}, "H15": {"Vzz_1e21_V_per_m2": 2.45, "asymmetry": 0.04, "isotope": "2H", "quadrupole_coupling_size_MHz": 0.169, "highest_NQR_line_MHz": 0.129}, "O1": {"Vzz_1e21_V_per_m2": 13.2, "asymmetry": 0.27, "isotope": "17O", "quadrupole_coupling_size_MHz": 8.17, "highest_NQR_line_MHz": 2.42}, "O2": {"Vzz_1e21_V_per_m2": -16.6, "asymmetry": 0.88, "isotope": "17O", "quadrupole_coupling_size_MHz": 10.3, "highest_NQR_line_MHz": 2.77}, "O3": {"Vzz_1e21_V_per_m2": -16.4, "asymmetry": 0.09, "isotope": "17O", "quadrupole_coupling_size_MHz": 10.2, "highest_NQR_line_MHz": 3.04}, "O4": {"Vzz_1e21_V_per_m2": -16.3, "asymmetry": 0.01, "isotope": "17O", "quadrupole_coupling_size_MHz": 10.1, "highest_NQR_line_MHz": 3.02}, "O5": {"Vzz_1e21_V_per_m2": -18.3, "asymmetry": 0.89, "isotope": "17O", "quadrupole_coupling_size_MHz": 11.3, "highest_NQR_line_MHz": 3.04}, "O6": {"Vzz_1e21_V_per_m2": -13.9, "asymmetry": 0.53, "isotope": "17O", "quadrupole_coupling_size_MHz": 8.6, "highest_NQR_line_MHz": 2.46}, "N": {"Vzz_1e21_V_per_m2": -2.27, "asymmetry": 0.85, "isotope": "14N", "quadrupole_coupling_size_MHz": 1.12, "highest_NQR_line_MHz": 1.08}, "Cl1": {"Vzz_1e21_V_per_m2": 36.0, "asymmetry": 0.12, "Vzz_axis": "towards a neighbouring C", "isotope": "35Cl", "quadrupole_coupling_size_MHz": 71.1, "highest_NQR_line_MHz": 35.7}, "Cl2": {"Vzz_1e21_V_per_m2": 34.9, "asymmetry": 0.09, "Vzz_axis": "towards a neighbouring C", "isotope": "35Cl", "quadrupole_coupling_size_MHz": 68.9, "highest_NQR_line_MHz": 34.5}}}, "ground_state": {"method": "r²SCAN+rVV10", "program": "dft", "energy_above_hull_meV_per_atom": 274, "magnetic_order": "none"}, "notes_on_the_results": {"notes": ["By Löwdin's projections, Cl1's p orbital along the axis of Vzz holds 1.27 electrons, and the two across it 1.94 each on average; Cl2's p orbital along the axis of Vzz holds 1.28 electrons, and the two across it 1.93 each on average. These counts move charge from anions to cations, so they compare only between sites with like neighbours, and to about 0.03 electron. In our tests such counts followed large changes of a gradient, but not always those of about 10%.", "Where the asymmetry is near 1, Vzz's sign and axis say little.", "The remaining notes are on the crystal's structure and ground state.", "In our tests on crystals of molecules, so narrow a gap in r²SCAN+rVV10 was typically 25 to 40% narrower than HSE06's, which may itself be too narrow."]}, "run_times": {"this_property": ["r²SCAN+rVV10 single point with electric field gradients (70 atoms, 80 k-points): 39 s on 16 vCPUs (Intel Xeon).", "r²SCAN+rVV10 single point (70 atoms, 80 k-points): 63 s on 16 vCPUs (Intel Xeon).", "Together these used 27 vCPU-minutes."]}}